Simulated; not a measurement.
{"formula": "Cu2InAlS4", "space_group": "I-4", "property": "dielectric response", "method": {"name": "r²SCAN perturbation theory, at 0 K", "program": "dft"}, "notes": ["In our tests on crystals that have gaps under 1.5 eV and no Pb or Bi, the electronic permittivity was up to 40% off.", "Our six compounds of Cu had electronic permittivities 15 to 38% too high.", "The indices and the reflectance, at normal incidence, hold well below the gap and above the vibrations, and the polarisability is by Clausius and Mossotti's relation. A single permittivity is a mean over directions, and the single index and the reflectance follow from the mean electronic permittivity. The principal indices are listed lowest first, and the birefringence is their spread.", "Tensors have x along a and y in the plane of a and b, and a Born tensor is that of the atom at its site's listed position, with a row for each direction of the field. An element's sites are numbered in the structure's order.", "The listed frequencies are harmonic, at Γ and transverse, with each degenerate set given once. Stability away from Γ wasn't calculated.", "The static permittivity is for a cell that keeps its shape, so it leaves out any part from a piezoelectric strain.", "The remaining notes are on the crystal's structure and ground state.", "r²SCAN puts Cu's and Ag's filled d levels too high, so such a compound's gap is typically 0.6 to 1.1 eV too narrow, and can close."], "caution": "Some of these results are doubtful; see the notes after them.", "structure": {"cell": {"a": 5.406, "c": 10.805}, "sites": [["Cu", "2a", 0, 0, 0], ["Cu", "2c", 0, 0.5, 0.25], ["In", "2b", 0, 0, 0.5], ["Al", "2d", 0, 0.5, 0.75], ["S", "8g", 0.2319, 0.2399, 0.8674]], "relaxed_in": "r²SCAN", "starting_structure": "a calculated one from the Materials Project"}, "values": {"static_permittivity": 9.34, "electronic_permittivity": 6.92, "ionic_permittivity": 2.42, "refractive_index": 2.63, "principal_refractive_indices": [2.625, 2.635, 2.635], "birefringence": 0.01, "reflectance_below_the_gap": 0.202, "electronic_polarisability_Å3_per_formula_unit": 25.0, "static_permittivity_tensor": [[9.18, 0, 0], [0, 9.18, 0], [0, 0, 9.67]], "electronic_permittivity_tensor": [[6.94, 0, 0], [0, 6.94, 0], [0, 0, 6.89]], "born_charges_e": [{"site": "Cu1", "mean": 0.7, "tensor": [[0.66, 0.09, 0], [-0.09, 0.66, 0], [0, 0, 0.79]]}, {"site": "Cu2", "mean": 0.74, "tensor": [[0.78, -0.1, 0], [0.1, 0.78, 0], [0, 0, 0.66]]}, {"site": "In", "mean": 2.93, "tensor": [[2.87, -0.04, 0], [0.04, 2.87, 0], [0, 0, 3.03]]}, {"site": "Al", "mean": 2.6, "tensor": [[2.56, -0.31, 0], [0.31, 2.56, 0], [0, 0, 2.68]]}, {"site": "S", "mean": -1.74, "tensor": [[-1.84, 0.13, -0.73], [-0.05, -1.59, 0.04], [-0.66, 0.15, -1.79]]}], "infrared_active_frequencies_cm-1": [75, 88, 105, 108, 170, 204, 256, 260, 314, 341, 421, 425], "permittivity_that_each_adds": [0.02, 0.12, 0.0, 0.06, 0.3, 0.22, 0.21, 0.18, 0.44, 0.09, 0.29, 0.49], "other_optical_frequencies_cm-1": [283, 302, 348], "highest_polar_longitudinal_frequency_cm-1": 450}, "ground_state": {"method": "r²SCAN", "program": "dft", "energy_above_hull_meV_per_atom": 5, "magnetic_order": "none"}, "notes_on_the_results": {"notes": ["The k-mesh may be coarse for the vibrations. It wasn't refined further, since a small error in their forces would change the static permittivity by under 4%.", "The least direct gap is only 1.17 eV in r²SCAN, whose gaps are usually too narrow, so the electronic permittivity and the figures that follow from it may be too large. In our tests r²SCAN's ε∞ was 7% above measurement in GaAs, but 29% in Cu₂O, whose band edge has d states.", "Of the 2.42 that the ions add to the mean permittivity, 0.49 comes from the vibration at 425 cm⁻¹ (kinetic energy 60% Al and 40% S), 0.44 from that at 314 cm⁻¹ (82% S and 15% In) and 0.30 from that at 170 cm⁻¹ (37% Cu, 36% S and 19% Al). The lowest vibration that adds 0.1 or more is at 88 cm⁻¹ (47% Cu, 42% In and 11% S), and adds 0.12. The polar vibrations' mean frequency, weighted by what each adds and taken over inverse squares, is 215 cm⁻¹. That leaves out those under 88 cm⁻¹, which together add only 0.02.", "The lowest optical vibration's kinetic energy is 70% Cu, 15% In and 14% S, and the highest one's 60% Al and 40% S."], "on_the_method": {"known_error": "In our tests against measurements, in r²SCAN, electronic permittivities over 5, in transition metals' compounds, were typically 16% too high (12 crystals), and static ones under 20 in those compounds were 13% off (10, mostly measured at room temperature)."}}, "run_times": {"this_property": ["r²SCAN DFPT Γ-point phonons, permittivity and Born charges with their ground state (8 atoms, 128 k-points, further k-points of its own for the field's response): 32 s on 16 vCPUs (AMD EPYC 9R45)."]}}